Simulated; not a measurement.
{"formula": "Ti2S3", "space_group": "R-3", "property": "surface energy and work function", "of": {"face": "(1 1 -2 3)", "terminations": ["Ti, with 3 S at 1.10 Å beneath it as cut", "3 S, with 3 Ti at 0.22 Å beneath it as cut"]}, "method": {"name": "r²SCAN on a slab", "program": "dft", "known_error": "In our r²SCAN tests, work functions were 0.2 eV too low on average and up to 0.7 (37 faces of 16 crystals), and five elements' mean surface energies within 21% of measurement; compounds' are untested."}, "notes": ["The surface stress is rough: in our test on one face of a metal, it went from 0.8 to 1.9 N/m with the mesh and the thickness.", "The cut breaks 13.5 Ti–S (2.45 to 2.47 Å) and 1.5 Ti–Ti (2.88 Å) bonds per nm², for the two new faces together.", "The slab's two sides differ, so its energy and stress are their means, and any pair of numbers is in the order of the terminations.", "The slab is bare and stoichiometric. A learned potential (PET-OMat) chose its cut and starting positions, from which r²SCAN relaxed it, with its middle held. A reconstruction may have been missed, and no other thickness was tried.", "The remaining notes are on the crystal's structure and ground state.", "The crystal lies 17 meV per atom above another structure of this formula, one built by analogy with a form of Hf₂Se₃, in space group Cc."], "caution": "Some of these results are doubtful; see the notes after them.", "values": {"mean_surface_energy_J_per_m2": 0.6, "work_function_eV": [4.48, 4.89], "mean_tensile_surface_stress_averaged_over_directions_N_per_m": 0.3, "outer_atoms_move_out_from_slab_middle_A": [{"Ti": -1.87}, {"S": {"least": 0.04, "greatest": 0.56}}]}, "structure": {"cell": {"a": 5.947, "c": 17.326}, "sites": [["Ti", "3a", 0, 0, 0], ["Ti", "3b", 0, 0, 0.5], ["Ti", "6c", 0, 0, 0.1663], ["S", "18f", -0.0005, 0.331, 0.4163]], "relaxed_in": "r²SCAN", "starting_structure": "a calculated one from the Alexandria database", "slab": {"atoms": 40, "thickness_A": 10.6, "surface_cell": {"a": 6.72, "b": 10.3, "gamma": 75.2}}}, "ground_state": {"method": "r²SCAN", "program": "dft", "energy_above_hull_meV_per_atom": 17, "magnetic_order": "none"}, "notes_on_the_results": {"notes": ["Relaxing forms new Ti–S bonds of 2.31 Å in place of severed ones.", "It moves Ti atoms by up to 1.9 Å, so the values are of a face that has rearranged, and may no longer end as it was cut.", "Another cut of this face gives 0.56 J/m²."]}, "run_times": {"this_property": ["The learned potential PET-OMat, first guess at the structure, which DFT may not use (10 atoms): 8 s on 4 vCPUs (Intel Xeon).", "The learned potential PET-OMat, screening and relaxations of candidate slabs, 3 runs (at most 112 atoms): from 39 s (1 face) to 6.4 min (13 faces) on 16 vCPUs (AMD EPYC), summing to 8.4 min.", "r²SCAN relaxation in a fixed cell, 5 runs (cell with vacuum): from 39 s (30 atoms, 49 k-points, 5 steps) to 2.0 min (70 atoms, 21 k-points, 6 steps) on 16 vCPUs (Intel Xeon), summing to 7.4 min.", "r²SCAN single point, 10 runs: from 40 s (30 atoms, 100 k-points, cell with vacuum) to 3.4 min (80 atoms, 27 k-points, cell with vacuum) on 16 vCPUs (Intel Xeon), summing to 17 min.", "Together these used 8.7 vCPU-hours.", "These runs were for 5 cuts of its faces together."]}}